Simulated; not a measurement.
{"formula": "Fe2O3", "space_group": "R-3c", "property": "the elastic constants, and the bulk, shear and Young's moduli", "method": {"name": "small strains, starting from the crystal as relaxed in RPBE", "program": "our DFT code", "run_in": "RPBE", "as_run": ["Our DFT code strained the relaxed crystal, in RPBE."], "in_general": "The cell is strained slightly along each independent direction, its atoms are relaxed, and the elastic constants are read from the stresses, in the ground state's own method and magnetic order. The moduli are Hill's means for a dense polycrystal at 0 K. They say how a perfect crystal gives at first, and nothing of when it yields or breaks. Our DFT code, VASP or ABINIT gives the forces and stresses, and our own scripts fit the constants to them. Outside our DFT code they also relax the atoms, and they correct VASP's stress for its cutoff."}, "notes": ["Our DFT code strained the relaxed crystal, in RPBE."], "values": {"bulk_modulus_in_GPa": 160, "shear_modulus_in_GPa": 63, "Young's_modulus_in_GPa": 166}, "structure": {"cell": {"a": 5.067, "c": 14.039}, "sites": [["Fe", "12c", 0, 0, 0.1434], ["O", "18e", 0.3101, 0, 0.25]], "relaxed_in": "RPBE", "starting_structure": "a measured one from the Crystallography Open Database"}, "notes_on_the_results": {"notes": ["Elastic constants in GPa (atoms relaxed under strains of about 1%, x along a and y in the plane of a and b): C₁₁ = 269, C₁₂ = 131, C₁₃ = 99.8, C₃₃ = 245, C₄₄ = 53.4, C₁₄ = 15.4.", "A polycrystal, by Hill's mean: bulk modulus 160 GPa, shear modulus 62.7 GPa, Young's modulus 166 GPa, Poisson's ratio 0.33."]}, "run_times": {"this_calculation": ["Our DFT code, RPBE relaxation in a fixed cell for the elastic constants, 5 runs (10 atoms, 448 k-points, spin-polarised): from 12 s (2 steps) to 45 s (5 steps) on 16 vCPUs, summing to 2.8 min."]}}